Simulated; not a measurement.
{"formula": "Nb2AlC", "space_group": "P6_3/mmc", "property": "the elastic constants, and the bulk, shear and Young's moduli, in HSE06+D3", "method": {"name": "small strains in HSE06, starting from the crystal as relaxed in HSE06+D3", "program": "dft", "run_in": "HSE06+D3", "as_run": ["The DFT code strained the relaxed crystal in HSE06+D3. Its stresses are corrected for a coarse k-mesh by runs of r²SCAN+rVV10. r²SCAN has next to no gap there, so that correction is rough."], "in_general": "The crystal is relaxed in HSE06, with D3 dispersion if its ground state is in HSE06+D3 or has layers, chains or molecules, and strained slightly along each independent direction, in its magnetic order. Each cell's atoms are relaxed on a coarse k-mesh, and r²SCAN's change of stress on a fine one corrects for that, except in magnetic, correlated or nearly gapless insulators. The moduli are Hill's means at 0 K. The DFT code relaxes the crystal and each strained cell's atoms, and gives the stresses. Our own scripts combine them and fit the constants.", "caveats": ["Those differ slightly, which adds to the error of any difference between the runs, and can by itself fail a check."]}, "caution": "Some of these results are doubtful; see the notes after them.", "values": {"bulk_modulus_in_HSE06+D3_in_GPa": 207, "shear_modulus_in_HSE06+D3_in_GPa": 134, "Young's_modulus_in_HSE06+D3_in_GPa": 330}, "structure": {"cell": {"a": 3.058, "c": 13.664}, "sites": [["Nb", "4f", "1/3", "2/3", 0.59], ["Al", "2c", "1/3", "2/3", 0.25], ["C", "2a", 0, 0, 0]], "relaxed_in": "HSE06+D3", "starting_structure": "a calculated one from the Materials Project"}, "notes_on_the_results": {"notes": ["The DFT code strained the relaxed crystal in HSE06+D3. Its stresses are corrected for a coarse k-mesh by runs of r²SCAN+rVV10. r²SCAN has next to no gap there, so that correction is rough.", "Elastic constants in GPa (atoms relaxed under strains of about 2%, x along a and y in the plane of a and b): C₁₁ = 356, C₁₂ = 124, C₁₃ = 137, C₃₃ = 350, C₄₄ = 174.", "A polycrystal, by Hill's mean: bulk modulus 207 GPa, shear modulus 134 GPa, Young's modulus 330 GPa, Poisson's ratio 0.23.", "With 162 k-points on the coarse mesh in place of 128, the bulk and shear moduli are 207 and 136 GPa, and single strains' stiffnesses move by up to 4%.", "Held at the hybrid's lattice and not its own, and with its atoms relaxed, r²SCAN+rVV10 gives a bulk modulus of 229 GPa and a shear modulus of 134 GPa."], "on_the_method": {"caveats": ["With 162 k-points on the coarse mesh in place of 128, the bulk and shear moduli are 207 and 136 GPa, and single strains' stiffnesses move by up to 4%."]}}, "run_times": {"this_calculation": ["r²SCAN+rVV10 relaxation in a fixed cell for the elastic constants, 5 runs (8 atoms, 2,420 k-points): from 9 s (3 steps) to 1.7 min (5 steps) on 16 vCPUs, summing to 4.2 min.", "HSE06+D3 relaxation in a fixed cell for the elastic constants, 4 runs (8 atoms, 128 k-points): from 24 s (3 steps) to 1.9 min (5 steps) on 16 vCPUs, summing to 4.9 min.", "r²SCAN+rVV10 single point for the elastic constants, 8 runs (8 atoms): from 10 s (128 k-points) to 20 s (162 k-points) on 4 vCPUs (Intel Xeon), summing to 1.9 min.", "r²SCAN+rVV10 single point for the elastic constants, 4 runs (8 atoms, 2,420 k-points): 3 to 35 s each on 16 vCPUs, summing to 62 s.", "HSE06+D3 single point for the elastic constants, 4 runs (8 atoms, 162 k-points): 26 to 42 s each on 16 vCPUs, summing to 2.4 min.", "Together these used 3.5 vCPU-hours."]}}